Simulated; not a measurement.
{"formula": "GaSb", "space_group": "F-43m", "property": "the elastic constants, and the bulk, shear and Young's moduli", "method": {"name": "small strains, starting from the crystal as relaxed in vdW-DF2", "program": "VASP 6.6.1", "run_in": "vdW-DF2", "as_run": ["VASP strained the relaxed crystal, in vdW-DF2."], "in_general": "The cell is strained slightly along each independent direction, its atoms are relaxed, and the elastic constants are read from the stresses, in the ground state's own method and magnetic order. The moduli are Hill's means for a dense polycrystal at 0 K. They say how a perfect crystal gives at first, and nothing of when it yields or breaks. Our DFT code, VASP or ABINIT gives the forces and stresses, and our own scripts fit the constants to them. Outside our DFT code they also relax the atoms, and they correct VASP's stress for its cutoff."}, "notes": ["VASP strained the relaxed crystal, in vdW-DF2."], "values": {"bulk_modulus_in_GPa": 33, "shear_modulus_in_GPa": 23, "Young's_modulus_in_GPa": 55}, "structure": {"cell": {"a": 6.424}, "sites": [["Ga", "4a", 0, 0, 0], ["Sb", "4c", 0.25, 0.25, 0.25]], "relaxed_in": "vdW-DF2", "starting_structure": "a calculated one from the Materials Project"}, "notes_on_the_results": {"notes": ["Elastic constants in GPa (atoms relaxed under strains of about 2%): C₁₁ = 54.1, C₁₂ = 21.7, C₄₄ = 28.6.", "A polycrystal, by Hill's mean: bulk modulus 32.5 GPa, shear modulus 22.8 GPa, Young's modulus 55.3 GPa, Poisson's ratio 0.22."]}, "run_times": {"this_calculation": ["The learned potential PET-OMat, finite-difference Hessian to precondition DFT's relaxation, 2 runs (2 atoms): 8 to 9 s each on 4 vCPUs (AMD EPYC).", "VASP, vdW-DF2 relaxation in a fixed cell for the elastic constants, 2 runs (2 atoms, 18×18×18 k-mesh, 2 steps): 4.6 min each on 16 vCPUs (AMD EPYC).", "Together these used 2.5 vCPU-hours."]}}